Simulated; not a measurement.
{"material": "amorphous Al₀.₈La₀.₂O₁.₅ on 4H-SiC", "family": "amorphous insulators on GaN and silicon carbide", "design": {"channel": "4H-SiC", "host": "Al", "guest": "La", "share": 0.2, "nitrogen": 0}, "what": "one periodic stack of amorphous Al₀.₈La₀.₂O₁.₅ and 4H-SiC(0001), with two interfaces", "formula": "Al35La9C120H24O78Si120", "method": "Quenched from the melt with the learned potential PET-MAD, and partly relaxed in r²SCAN with the channel's inner planes held. The barriers use this stack's line-up, HSE06 edges for the channel, and dielectric-dependent PBE0 edges for the vibrating glass. The channel is two mirrored halves, whose backs are capped with hydrogen and face each other across a gap.", "check_against_measurements": {"summary": "Barriers for holes were compared with 18 photoemission values from three groups, mostly of simple oxides on GaN. A change of insulator within one group's values was 0.63 eV off, against 1.03 eV for predicting no change, but among the metal oxides alone it was hardly better than predicting no change. Barriers for electrons failed the same check (1.6 eV off, no better than no change), and oxynitrides, the interface's own dipole and the other properties are unchecked.", "properties": {"barrier for holes": {"bar": "missed, with an error in a change of 0.63 eV, where 0.5 was allowed and predicting no change gives 1.03", "least_change_taken_as_resolved": "0.65 eV"}}, "failed": {"barrier for electrons": "an error in a change of 1.63 eV, against a bar of 0.50 and 1.60 for predicting no change"}}, "known_limit": "Against 12 measured cases on GaN and SiC, ten of this method's conduction edges were within about 0.8 eV, as often high as low. MgO's was about 3 eV too low, and that of an oxide of Al and Ti 1.5 eV too high. So a change in the barrier for electrons between insulators was no better than predicting none.", "caveats": ["By our own rule, a cell is partly crystallised if its cations' strongest Bragg peak is over half a perfect crystal's. Glassy ones have 0.15 to 0.4 of it, and some lie between.", "The hybrid's gaps of these glasses can miss those of real films by about 2 eV either way. Silica's is 9.9 eV against a measured 8.9 (Afanas'ev and Stesmans, 2000), and MgO's barriers on GaN are 2.3 eV for holes and 0.1 for electrons, against a measured 1.2 and 2.8 (Supardan and colleagues, 2019)."], "against_photoemission": "This very pair wasn't compared. In the check's Al₂O₃ on 4H-SiC, the insulator's conduction edge over the channel's valence edge is 0.82 eV below one group's measured value, and the barrier for holes is 0.71 eV above one group's measured value. This design may miss by another amount.", "quench_ps": 14.1, "partly_crystallised": false, "strongest_bragg_peak_of_the_cations": 0.201, "barriers_ev": {"electrons": 0.998, "holes": 2.59}, "r2scan_gap_at_one_k_point_ev": 2.881, "largest_force_left_ev_angstrom": 0.108, "structure_from_learned_potential": {"lattice_angstrom": [[9.228, 5.328, 0.0], [-9.228, 5.328, 0.0], [0.0, 0.0, 45.152]], "sites_fractional": [["Si", 0.0041, 0.4999, 0.6085], ["Si", 0.1668, 0.8359, 0.6073], ["Si", 0.9981, 0.9996, 0.6067], ["Si", 0.1682, 0.3339, 0.6059], ["Si", 0.3323, 0.6676, 0.6082], ["Si", 0.3335, 0.1692, 0.6054], ["Si", 0.5033, 0.5044, 0.6068], ["Si", 0.6677, 0.8354, 0.6077], ["Si", 0.4994, 0.9976, 0.6067], ["Si", 0.6634, 0.3354, 0.6062], ["Si", 0.8339, 0.6702, 0.6075], ["Si", 0.8317, 0.1745, 0.6079], ["C", 0.1663, 0.6679, 0.5937], ["C", 0.3339, 0.0017, 0.5932], ["C", 0.1653, 0.1659, 0.5927], ["C", 0.3347, 0.5017, 0.5936], ["C", 0.5001, 0.8317, 0.5933], ["C", 0.4995, 0.3362, 0.5924], ["C", 0.6689, 0.6697, 0.5928], ["C", 0.8331, 0.0051, 0.5942], ["C", 0.6648, 0.1689, 0.5932], ["C", 0.8355, 0.5019, 0.5948], ["C", 0.999, 0.8343, 0.5932], ["C", 0.0015, 0.3351, 0.5931], ["Si", 0.1665, 0.6666, 0.5517], ["Si", 0.3333, 1.0, 0.5512], ["Si", 0.166, 0.1662, 0.5508], ["Si", 0.3337, 0.5007, 0.5514], ["Si", 0.4999, 0.8326, 0.5515], ["Si", 0.5, 0.3339, 0.5508], ["Si", 0.6671, 0.6674, 0.5512], ["Si", 0.8331, 0.0011, 0.5517], ["Si", 0.6663, 0.1669, 0.5512], ["Si", 0.8342, 0.5007, 0.5518], ["Si", 0.9995, 0.8331, 0.5512], ["Si", 0.0001, 0.3337, 0.5512], ["C", 0.1667, 0.5, 0.5374], ["C", 0.3333, 0.8333, 0.5374], ["C", 0.1667, 1.0, 0.5374], ["C", 0.3333, 0.3333, 0.5374], ["C", 0.5, 0.6667, 0.5374], ["C", 0.5, 0.1667, 0.5374], ["C", 0.6667, 0.5, 0.5374], ["C", 0.8333, 0.8333, 0.5374], ["C", 0.6667, 1.0, 0.5374], ["C", 0.8333, 0.3333, 0.5374], ["C", 0.0, 0.6667, 0.5374], ["C", 0.0, 0.1667, 0.5374], ["Si", 0.1667, 0.5, 0.4954], ["Si", 0.3333, 0.8333, 0.4954], ["Si", 0.1667, 1.0, 0.4954], ["Si", 0.3333, 0.3333, 0.4954], ["Si", 0.5, 0.6667, 0.4954], ["Si", 0.5, 0.1667, 0.4954], ["Si", 0.6667, 0.5, 0.4954], ["Si", 0.8333, 0.8333, 0.4954], ["Si", 0.6667, 1.0, 0.4954], ["Si", 0.8333, 0.3333, 0.4954], ["Si", 0.0, 0.6667, 0.4954], ["Si", 0.0, 0.1667, 0.4954], ["C", 0.1667, 0.6667, 0.4814], ["C", 0.3333, 0.0, 0.4814], ["C", 0.1667, 0.1667, 0.4814], ["C", 0.3333, 0.5, 0.4814], ["C", 0.5, 0.8333, 0.4814], ["C", 0.5, 0.3333, 0.4814], ["C", 0.6667, 0.6667, 0.4814], ["C", 0.8333, 0.0, 0.4814], ["C", 0.6667, 0.1667, 0.4814], ["C", 0.8333, 0.5, 0.4814], ["C", 0.0, 0.8333, 0.4814], ["C", 0.0, 0.3333, 0.4814], ["Si", 0.1667, 0.6667, 0.4396], ["Si", 0.3333, 0.0, 0.4396], ["Si", 0.1667, 0.1667, 0.4396], ["Si", 0.3333, 0.5, 0.4396], ["Si", 0.5, 0.8333, 0.4396], ["Si", 0.5, 0.3333, 0.4396], ["Si", 0.6667, 0.6667, 0.4396], ["Si", 0.8333, 0.0, 0.4396], ["Si", 0.6667, 0.1667, 0.4396], ["Si", 0.8333, 0.5, 0.4396], ["Si", 0.0, 0.8333, 0.4396], ["Si", 0.0, 0.3333, 0.4396], ["C", 1.0, 0.5, 0.4258], ["C", 0.1667, 0.8333, 0.4258], ["C", 0.0, 0.0, 0.4258], ["C", 0.1667, 0.3333, 0.4258], ["C", 0.3333, 0.6667, 0.4258], ["C", 0.3333, 0.1667, 0.4258], ["C", 0.5, 0.5, 0.4258], ["C", 0.6667, 0.8333, 0.4258], ["C", 0.5, 1.0, 0.4258], ["C", 0.6667, 0.3333, 0.4258], ["C", 0.8333, 0.6667, 0.4258], ["C", 0.8333, 0.1667, 0.4258], ["Si", 1.0, 0.5, 0.3839], ["Si", 0.1667, 0.8333, 0.3839], ["Si", 0.0, 0.0, 0.3839], ["Si", 0.1667, 0.3333, 0.3839], ["Si", 0.3333, 0.6667, 0.3839], ["Si", 0.3333, 0.1667, 0.3839], ["Si", 0.5, 0.5, 0.3839], ["Si", 0.6667, 0.8333, 0.3839], ["Si", 0.5, 1.0, 0.3839], ["Si", 0.6667, 0.3333, 0.3839], ["Si", 0.8333, 0.6667, 0.3839], ["Si", 0.8333, 0.1667, 0.3839], ["C", 0.1667, 0.6667, 0.3699], ["C", 0.3333, 0.0, 0.3699], ["C", 0.1667, 0.1667, 0.3699], ["C", 0.3333, 0.5, 0.3699], ["C", 0.5, 0.8333, 0.3699], ["C", 0.5, 0.3333, 0.3699], ["C", 0.6667, 0.6667, 0.3699], ["C", 0.8333, 0.0, 0.3699], ["C", 0.6667, 0.1667, 0.3699], ["C", 0.8333, 0.5, 0.3699], ["C", 0.0, 0.8333, 0.3699], ["C", 0.0, 0.3333, 0.3699], ["H", 0.1667, 0.6667, 0.3462], ["H", 0.3333, 0.0, 0.3462], ["H", 0.1667, 0.1667, 0.3462], ["H", 0.3333, 0.5, 0.3462], ["H", 0.5, 0.8333, 0.3462], ["H", 0.5, 0.3333, 0.3462], ["H", 0.6667, 0.6667, 0.3462], ["H", 0.8333, 0.0, 0.3462], ["H", 0.6667, 0.1667, 0.3462], ["H", 0.8333, 0.5, 0.3462], ["H", 0.0, 0.8333, 0.3462], ["H", 0.0, 0.3333, 0.3462], ["Si", 0.9981, 0.5, 0.9997], ["Si", 0.1739, 0.8388, 0.9966], ["Si", 0.9914, 0.0009, 0.9956], ["Si", 0.1728, 0.3388, 0.9993], ["Si", 0.3361, 0.6726, 0.9993], ["Si", 0.3333, 0.1664, 0.0006], ["Si", 0.5023, 0.5048, 0.0028], ["Si", 0.6635, 0.8312, 0.0003], ["Si", 0.5039, 0.0013, 0.0023], ["Si", 0.6655, 0.3375, 0.0022], ["Si", 0.8345, 0.6687, 0.0001], ["Si", 0.8281, 0.1677, 0.0009], ["C", 0.1661, 0.6687, 0.0122], ["C", 0.3349, 0.0013, 0.0139], ["C", 0.1633, 0.1651, 0.0118], ["C", 0.3351, 0.5055, 0.0142], ["C", 0.5006, 0.8338, 0.0152], ["C", 0.4982, 0.3343, 0.015], ["C", 0.6695, 0.6695, 0.0149], ["C", 0.8306, 0.0006, 0.0132], ["C", 0.6658, 0.1712, 0.0151], ["C", 0.8337, 0.5016, 0.0147], ["C", 0.0037, 0.8392, 0.0108], ["C", 0.0011, 0.3341, 0.0131], ["Si", 0.1665, 0.6674, 0.055], ["Si", 0.3328, 0.9996, 0.0557], ["Si", 0.165, 0.1655, 0.0549], ["Si", 0.3332, 0.5012, 0.0559], ["Si", 0.5, 0.8328, 0.0563], ["Si", 0.4996, 0.3331, 0.0565], ["Si", 0.6674, 0.6675, 0.0563], ["Si", 0.8334, 0.9999, 0.0554], ["Si", 0.6666, 0.1675, 0.0566], ["Si", 0.8337, 0.5004, 0.0562], ["Si", 0.0014, 0.8353, 0.0544], ["Si", 0.0005, 0.3336, 0.0554], ["C", 0.1667, 0.5, 0.0696], ["C", 0.3333, 0.8333, 0.0696], ["C", 0.1667, 1.0, 0.0696], ["C", 0.3333, 0.3333, 0.0696], ["C", 0.5, 0.6667, 0.0696], ["C", 0.5, 0.1667, 0.0696], ["C", 0.6667, 0.5, 0.0696], ["C", 0.8333, 0.8333, 0.0696], ["C", 0.6667, 1.0, 0.0696], ["C", 0.8333, 0.3333, 0.0696], ["C", 0.0, 0.6667, 0.0696], ["C", 0.0, 0.1667, 0.0696], ["Si", 0.1667, 0.5, 0.1115], ["Si", 0.3333, 0.8333, 0.1115], ["Si", 0.1667, 1.0, 0.1115], ["Si", 0.3333, 0.3333, 0.1115], ["Si", 0.5, 0.6667, 0.1115], ["Si", 0.5, 0.1667, 0.1115], ["Si", 0.6667, 0.5, 0.1115], ["Si", 0.8333, 0.8333, 0.1115], ["Si", 0.6667, 1.0, 0.1115], ["Si", 0.8333, 0.3333, 0.1115], ["Si", 0.0, 0.6667, 0.1115], ["Si", 0.0, 0.1667, 0.1115], ["C", 0.1667, 0.6667, 0.1255], ["C", 0.3333, 0.0, 0.1255], ["C", 0.1667, 0.1667, 0.1255], ["C", 0.3333, 0.5, 0.1255], ["C", 0.5, 0.8333, 0.1255], ["C", 0.5, 0.3333, 0.1255], ["C", 0.6667, 0.6667, 0.1255], ["C", 0.8333, 0.0, 0.1255], ["C", 0.6667, 0.1667, 0.1255], ["C", 0.8333, 0.5, 0.1255], ["C", 0.0, 0.8333, 0.1255], ["C", 0.0, 0.3333, 0.1255], ["Si", 0.1667, 0.6667, 0.1673], ["Si", 0.3333, 0.0, 0.1673], ["Si", 0.1667, 0.1667, 0.1673], ["Si", 0.3333, 0.5, 0.1673], ["Si", 0.5, 0.8333, 0.1673], ["Si", 0.5, 0.3333, 0.1673], ["Si", 0.6667, 0.6667, 0.1673], ["Si", 0.8333, 0.0, 0.1673], ["Si", 0.6667, 0.1667, 0.1673], ["Si", 0.8333, 0.5, 0.1673], ["Si", 0.0, 0.8333, 0.1673], ["Si", 0.0, 0.3333, 0.1673], ["C", 1.0, 0.5, 0.1811], ["C", 0.1667, 0.8333, 0.1811], ["C", 0.0, 0.0, 0.1811], ["C", 0.1667, 0.3333, 0.1811], ["C", 0.3333, 0.6667, 0.1811], ["C", 0.3333, 0.1667, 0.1811], ["C", 0.5, 0.5, 0.1811], ["C", 0.6667, 0.8333, 0.1811], ["C", 0.5, 1.0, 0.1811], ["C", 0.6667, 0.3333, 0.1811], ["C", 0.8333, 0.6667, 0.1811], ["C", 0.8333, 0.1667, 0.1811], ["Si", 1.0, 0.5, 0.2231], ["Si", 0.1667, 0.8333, 0.2231], ["Si", 0.0, 0.0, 0.2231], ["Si", 0.1667, 0.3333, 0.2231], ["Si", 0.3333, 0.6667, 0.2231], ["Si", 0.3333, 0.1667, 0.2231], ["Si", 0.5, 0.5, 0.2231], ["Si", 0.6667, 0.8333, 0.2231], ["Si", 0.5, 1.0, 0.2231], ["Si", 0.6667, 0.3333, 0.2231], ["Si", 0.8333, 0.6667, 0.2231], ["Si", 0.8333, 0.1667, 0.2231], ["C", 0.1667, 0.6667, 0.237], ["C", 0.3333, 0.0, 0.237], ["C", 0.1667, 0.1667, 0.237], ["C", 0.3333, 0.5, 0.237], ["C", 0.5, 0.8333, 0.237], ["C", 0.5, 0.3333, 0.237], ["C", 0.6667, 0.6667, 0.237], ["C", 0.8333, 0.0, 0.237], ["C", 0.6667, 0.1667, 0.237], ["C", 0.8333, 0.5, 0.237], ["C", 0.0, 0.8333, 0.237], ["C", 0.0, 0.3333, 0.237], ["H", 0.1667, 0.6667, 0.2607], ["H", 0.3333, 0.0, 0.2607], ["H", 0.1667, 0.1667, 0.2607], ["H", 0.3333, 0.5, 0.2607], ["H", 0.5, 0.8333, 0.2607], ["H", 0.5, 0.3333, 0.2607], ["H", 0.6667, 0.6667, 0.2607], ["H", 0.8333, 0.0, 0.2607], ["H", 0.6667, 0.1667, 0.2607], ["H", 0.8333, 0.5, 0.2607], ["H", 0.0, 0.8333, 0.2607], ["H", 0.0, 0.3333, 0.2607], ["Al", 0.3658, 0.8688, 0.942], ["Al", 0.3123, 0.5338, 0.7608], ["O", 0.4842, 0.7918, 0.8452], ["O", 0.163, 0.8374, 0.643], ["Al", 0.3682, 0.2156, 0.8378], ["Al", 0.4973, 0.3908, 0.7316], ["O", 0.0492, 0.3538, 0.8426], ["O", 0.4206, 0.503, 0.7357], ["O", 0.4762, 0.0429, 0.9176], ["Al", 0.0018, 0.3532, 0.7268], ["O", 0.5482, 0.3613, 0.8354], ["Al", 0.4952, 0.3439, 0.9498], ["O", 0.3656, 0.5679, 0.7983], ["O", 0.8046, 0.1657, 0.9654], ["O", 0.8305, 0.5501, 0.9099], ["O", 0.9117, 0.1568, 0.7391], ["O", 0.8046, 0.6285, 0.8555], ["O", 0.3521, 0.6961, 0.9632], ["Al", 0.7474, 0.2902, 0.6709], ["O", 0.4402, 0.3588, 0.915], ["Al", 0.8591, 0.7136, 0.8919], ["O", 0.2924, 0.1452, 0.8032], ["O", 0.3028, 0.3272, 0.8479], ["O", 0.8895, 0.4157, 0.7447], ["O", 0.2561, 0.1168, 0.6918], ["O", 0.1333, 0.3734, 0.7577], ["O", 0.7462, 0.7791, 0.8168], ["O", 0.5007, 0.989, 0.642], ["O", 0.9989, 0.9944, 0.6438], ["Al", 0.8718, 0.256, 0.8339], ["O", 0.1642, 0.3209, 0.6428], ["O", 0.0421, 0.8567, 0.891], ["O", 0.0128, 0.486, 0.6452], ["O", 0.1179, 0.0701, 0.7535], ["O", 0.302, 0.5325, 0.8789], ["Al", 0.1747, 0.3493, 0.866], ["O", 0.6603, 0.3528, 0.964], ["O", 0.9863, 0.0753, 0.7987], ["O", 0.2107, 0.858, 0.9608], ["O", 0.7224, 0.0071, 0.9173], ["Al", 0.6556, 0.1108, 0.9369], ["O", 0.4064, 0.2084, 0.7468], ["La", 0.7713, 0.7764, 0.7391], ["Al", 0.8303, 0.5058, 0.9478], ["O", 0.3989, 0.8331, 0.6964], ["O", 0.6805, 0.6668, 0.6899], ["Al", 0.8697, 0.0841, 0.7021], ["O", 0.0465, 0.1961, 0.6865], ["O", 0.6838, 0.9742, 0.697], ["La", 0.1314, 0.7008, 0.6812], ["O", 0.1135, 0.2246, 0.8961], ["La", 0.4231, 0.6009, 0.6826], ["Al", 0.6509, 0.0924, 0.7833], ["Al", 0.7996, 0.9632, 0.8117], ["O", 0.8322, 0.2066, 0.6439], ["O", 0.5159, 0.0809, 0.8088], ["Al", 0.8802, 0.728, 0.8156], ["O", 0.5069, 0.0308, 0.7552], ["O", 0.5191, 0.5102, 0.643], ["O", 0.9622, 0.9995, 0.9583], ["O", 0.8311, 0.6534, 0.9644], ["Al", 0.4352, 0.2065, 0.6743], ["O", 0.1887, 0.3519, 0.9637], ["O", 0.3529, 0.1807, 0.9642], ["Al", 0.1077, 0.9923, 0.7941], ["O", 0.7443, 0.7627, 0.9102], ["O", 0.3426, 0.7116, 0.7522], ["Al", 0.6655, 0.5147, 0.6672], ["La", 0.3204, 0.7631, 0.8071], ["O", 0.3075, 0.0616, 0.863], ["O", 0.1346, 0.4775, 0.6984], ["O", 0.7954, 0.3486, 0.8561], ["O", 0.7733, 0.2825, 0.9174], ["O", 0.8241, 0.5369, 0.8053], ["Al", 0.0432, 0.1786, 0.7648], ["Al", 0.863, 0.421, 0.8918], ["O", 0.6518, 0.3435, 0.6432], ["Al", 0.0848, 0.7695, 0.7584], ["Al", 0.2433, 0.0697, 0.7288], ["Al", 0.8219, 0.5098, 0.7245], ["O", 0.5186, 0.9966, 0.9663], ["O", 0.5656, 0.1575, 0.6859], ["Al", 0.0308, 0.3421, 0.6671], ["O", 0.9622, 0.6901, 0.7267], ["O", 0.3241, 0.1794, 0.6421], ["Al", 0.7888, 0.9048, 0.9364], ["O", 0.6771, 0.5061, 0.7431], ["O", 0.8254, 0.6755, 0.6449], ["La", 0.5524, 0.9915, 0.8708], ["O", 0.8939, 0.9221, 0.6999], ["O", 0.6574, 0.8148, 0.9642], ["O", 0.0794, 0.6248, 0.7809], ["O", 0.6798, 0.8353, 0.6439], ["Al", 0.2165, 0.6392, 0.8842], ["O", 0.2313, 0.9134, 0.7822], ["O", 0.1996, 0.7482, 0.8564], ["Al", 0.1498, 0.8829, 0.8594], ["Al", 0.3898, 0.8736, 0.7341], ["La", 0.4636, 0.6136, 0.9256], ["Al", 0.1475, 0.1457, 0.6632], ["Al", 0.7308, 0.4527, 0.8381], ["O", 0.6956, 0.9581, 0.7815], ["Al", 0.8111, 0.8229, 0.6663], ["O", 0.5038, 0.3783, 0.6916], ["O", 0.0486, 0.8786, 0.8285], ["O", 0.2283, 0.892, 0.7286], ["La", 0.4957, 0.5781, 0.8384], ["La", 0.2368, 0.1119, 0.9127], ["O", 0.8746, 0.2773, 0.6948], ["Al", 0.5472, 0.9813, 0.6782], ["O", 0.9729, 0.4874, 0.9633], ["O", 0.789, 0.4668, 0.6871], ["O", 0.9535, 0.8071, 0.7775], ["O", 0.8196, 0.2752, 0.7966], ["Al", 0.9115, 0.4627, 0.7829], ["O", 0.3472, 0.7629, 0.9095], ["O", 0.7751, 0.0684, 0.8398], ["O", 0.3254, 0.6606, 0.6442], ["Al", 0.399, 0.0914, 0.7803], ["O", 0.5066, 0.4988, 0.9665], ["O", 0.0484, 0.4953, 0.8975], ["La", 0.0047, 0.2923, 0.9319]]}, "structure_after_r2scan": {"lattice_angstrom": [[9.228, 5.328, 0.0], [-9.228, 5.328, 0.0], [0.0, 0.0, 45.152]], "sites_fractional": [["Si", 0.0033, 0.4975, 0.6083], ["Si", 0.1657, 0.8332, 0.6073], ["Si", 0.9974, 0.997, 0.6065], ["Si", 0.1675, 0.3316, 0.6059], ["Si", 0.3318, 0.6654, 0.6081], ["Si", 0.3327, 0.1668, 0.6052], ["Si", 0.5025, 0.5017, 0.6066], ["Si", 0.667, 0.8328, 0.6074], ["Si", 0.4987, 0.9953, 0.6065], ["Si", 0.6623, 0.3324, 0.6062], ["Si", 0.8326, 0.6672, 0.6074], ["Si", 0.8312, 0.172, 0.6075], ["C", 0.1659, 0.6659, 0.5937], ["C", 0.3332, 0.9996, 0.5932], ["C", 0.1648, 0.164, 0.5926], ["C", 0.334, 0.4995, 0.5936], ["C", 0.4995, 0.8298, 0.5932], ["C", 0.4988, 0.3337, 0.5924], ["C", 0.6679, 0.6672, 0.5926], ["C", 0.8326, 0.003, 0.5941], ["C", 0.664, 0.1665, 0.5931], ["C", 0.8345, 0.4994, 0.5948], ["C", 0.9982, 0.8318, 0.5931], ["C", 0.0011, 0.3329, 0.5929], ["Si", 0.1664, 0.6663, 0.5517], ["Si", 0.3332, 0.9996, 0.5513], ["Si", 0.1659, 0.1658, 0.5509], ["Si", 0.3337, 0.5003, 0.5514], ["Si", 0.4998, 0.8321, 0.5515], ["Si", 0.4998, 0.3334, 0.5508], ["Si", 0.6669, 0.6669, 0.5512], ["Si", 0.833, 0.0008, 0.5517], ["Si", 0.6662, 0.1665, 0.5513], ["Si", 0.834, 0.5002, 0.5518], ["Si", 0.9993, 0.8326, 0.5513], ["Si", 0.0002, 0.3334, 0.5512], ["C", 0.1667, 0.5, 0.5374], ["C", 0.3333, 0.8333, 0.5374], ["C", 0.1667, 1.0, 0.5374], ["C", 0.3333, 0.3333, 0.5374], ["C", 0.5, 0.6667, 0.5374], ["C", 0.5, 0.1667, 0.5374], ["C", 0.6667, 0.5, 0.5374], ["C", 0.8333, 0.8333, 0.5374], ["C", 0.6667, 1.0, 0.5374], ["C", 0.8333, 0.3333, 0.5374], ["C", 0.0, 0.6667, 0.5374], ["C", 0.0, 0.1667, 0.5374], ["Si", 0.1667, 0.5, 0.4954], ["Si", 0.3333, 0.8333, 0.4954], ["Si", 0.1667, 1.0, 0.4954], ["Si", 0.3333, 0.3333, 0.4954], ["Si", 0.5, 0.6667, 0.4954], ["Si", 0.5, 0.1667, 0.4954], ["Si", 0.6667, 0.5, 0.4954], ["Si", 0.8333, 0.8333, 0.4954], ["Si", 0.6667, 1.0, 0.4954], ["Si", 0.8333, 0.3333, 0.4954], ["Si", 0.0, 0.6667, 0.4954], ["Si", 0.0, 0.1667, 0.4954], ["C", 0.1667, 0.6667, 0.4814], ["C", 0.3333, 0.0, 0.4814], ["C", 0.1667, 0.1667, 0.4814], ["C", 0.3333, 0.5, 0.4814], ["C", 0.5, 0.8333, 0.4814], ["C", 0.5, 0.3333, 0.4814], ["C", 0.6667, 0.6667, 0.4814], ["C", 0.8333, 0.0, 0.4814], ["C", 0.6667, 0.1667, 0.4814], ["C", 0.8333, 0.5, 0.4814], ["C", 0.0, 0.8333, 0.4814], ["C", 0.0, 0.3333, 0.4814], ["Si", 0.1667, 0.6667, 0.4396], ["Si", 0.3333, 0.0, 0.4396], ["Si", 0.1667, 0.1667, 0.4396], ["Si", 0.3333, 0.5, 0.4396], ["Si", 0.5, 0.8333, 0.4396], ["Si", 0.5, 0.3333, 0.4396], ["Si", 0.6667, 0.6667, 0.4396], ["Si", 0.8333, 0.0, 0.4396], ["Si", 0.6667, 0.1667, 0.4396], ["Si", 0.8333, 0.5, 0.4396], ["Si", 0.0, 0.8333, 0.4396], ["Si", 0.0, 0.3333, 0.4396], ["C", 1.0, 0.5, 0.4258], ["C", 0.1667, 0.8333, 0.4258], ["C", 0.0, 0.0, 0.4258], ["C", 0.1667, 0.3333, 0.4258], ["C", 0.3333, 0.6667, 0.4258], ["C", 0.3333, 0.1667, 0.4258], ["C", 0.5, 0.5, 0.4258], ["C", 0.6667, 0.8333, 0.4258], ["C", 0.5, 1.0, 0.4258], ["C", 0.6667, 0.3333, 0.4258], ["C", 0.8333, 0.6667, 0.4258], ["C", 0.8333, 0.1667, 0.4258], ["Si", 1.0, 0.5, 0.3839], ["Si", 0.1667, 0.8333, 0.3839], ["Si", 0.0, 0.0, 0.3839], ["Si", 0.1667, 0.3333, 0.3839], ["Si", 0.3333, 0.6667, 0.3839], ["Si", 0.3333, 0.1667, 0.3839], ["Si", 0.5, 0.5, 0.3839], ["Si", 0.6667, 0.8333, 0.3839], ["Si", 0.5, 1.0, 0.3839], ["Si", 0.6667, 0.3333, 0.3839], ["Si", 0.8333, 0.6667, 0.3839], ["Si", 0.8333, 0.1667, 0.3839], ["C", 0.1667, 0.6667, 0.3699], ["C", 0.3333, 0.0, 0.3699], ["C", 0.1667, 0.1667, 0.3699], ["C", 0.3333, 0.5, 0.3699], ["C", 0.5, 0.8333, 0.3699], ["C", 0.5, 0.3333, 0.3699], ["C", 0.6667, 0.6667, 0.3699], ["C", 0.8333, 0.0, 0.3699], ["C", 0.6667, 0.1667, 0.3699], ["C", 0.8333, 0.5, 0.3699], ["C", 0.0, 0.8333, 0.3699], ["C", 0.0, 0.3333, 0.3699], ["H", 0.1667, 0.6667, 0.3462], ["H", 0.3333, 0.0, 0.3462], ["H", 0.1667, 0.1667, 0.3462], ["H", 0.3333, 0.5, 0.3462], ["H", 0.5, 0.8333, 0.3462], ["H", 0.5, 0.3333, 0.3462], ["H", 0.6667, 0.6667, 0.3462], ["H", 0.8333, 0.0, 0.3462], ["H", 0.6667, 0.1667, 0.3462], ["H", 0.8333, 0.5, 0.3462], ["H", 0.0, 0.8333, 0.3462], ["H", 0.0, 0.3333, 0.3462], ["Si", 0.9981, 0.4981, 0.9996], ["Si", 0.1733, 0.837, 0.9967], ["Si", 0.9914, 0.9992, 0.9957], ["Si", 0.1724, 0.3378, 0.9991], ["Si", 0.3361, 0.6711, 0.9996], ["Si", 0.3332, 0.165, 0.0005], ["Si", 0.5019, 0.503, 0.0028], ["Si", 0.6633, 0.8294, 0.0003], ["Si", 0.5035, 0.9999, 0.0022], ["Si", 0.666, 0.3362, 0.0023], ["Si", 0.8345, 0.6677, 0.0001], ["Si", 0.8274, 0.1654, 0.0008], ["C", 0.1658, 0.6671, 0.0123], ["C", 0.3347, 0.0, 0.0138], ["C", 0.1635, 0.1643, 0.0116], ["C", 0.335, 0.504, 0.0142], ["C", 0.5007, 0.833, 0.0151], ["C", 0.4984, 0.333, 0.015], ["C", 0.6692, 0.6678, 0.0149], ["C", 0.8304, 0.999, 0.0132], ["C", 0.6655, 0.1698, 0.015], ["C", 0.8339, 0.5007, 0.0146], ["C", 0.0035, 0.8378, 0.0108], ["C", 0.0005, 0.3323, 0.013], ["Si", 0.1663, 0.6669, 0.0549], ["Si", 0.3329, 0.9994, 0.0556], ["Si", 0.165, 0.1652, 0.0547], ["Si", 0.3332, 0.501, 0.0559], ["Si", 0.5001, 0.8327, 0.0562], ["Si", 0.4996, 0.3329, 0.0565], ["Si", 0.6673, 0.6672, 0.0562], ["Si", 0.8332, 0.9995, 0.0553], ["Si", 0.6664, 0.1673, 0.0564], ["Si", 0.8336, 0.5001, 0.0561], ["Si", 0.0013, 0.8349, 0.0544], ["Si", 0.0003, 0.3332, 0.0553], ["C", 0.1667, 0.5, 0.0696], ["C", 0.3333, 0.8333, 0.0696], ["C", 0.1667, 1.0, 0.0696], ["C", 0.3333, 0.3333, 0.0696], ["C", 0.5, 0.6667, 0.0696], ["C", 0.5, 0.1667, 0.0696], ["C", 0.6667, 0.5, 0.0696], ["C", 0.8333, 0.8333, 0.0696], ["C", 0.6667, 1.0, 0.0696], ["C", 0.8333, 0.3333, 0.0696], ["C", 0.0, 0.6667, 0.0696], ["C", 0.0, 0.1667, 0.0696], ["Si", 0.1667, 0.5, 0.1115], ["Si", 0.3333, 0.8333, 0.1115], ["Si", 0.1667, 1.0, 0.1115], ["Si", 0.3333, 0.3333, 0.1115], ["Si", 0.5, 0.6667, 0.1115], ["Si", 0.5, 0.1667, 0.1115], ["Si", 0.6667, 0.5, 0.1115], ["Si", 0.8333, 0.8333, 0.1115], ["Si", 0.6667, 1.0, 0.1115], ["Si", 0.8333, 0.3333, 0.1115], ["Si", 0.0, 0.6667, 0.1115], ["Si", 0.0, 0.1667, 0.1115], ["C", 0.1667, 0.6667, 0.1255], ["C", 0.3333, 0.0, 0.1255], ["C", 0.1667, 0.1667, 0.1255], ["C", 0.3333, 0.5, 0.1255], ["C", 0.5, 0.8333, 0.1255], ["C", 0.5, 0.3333, 0.1255], ["C", 0.6667, 0.6667, 0.1255], ["C", 0.8333, 0.0, 0.1255], ["C", 0.6667, 0.1667, 0.1255], ["C", 0.8333, 0.5, 0.1255], ["C", 0.0, 0.8333, 0.1255], ["C", 0.0, 0.3333, 0.1255], ["Si", 0.1667, 0.6667, 0.1673], ["Si", 0.3333, 0.0, 0.1673], ["Si", 0.1667, 0.1667, 0.1673], ["Si", 0.3333, 0.5, 0.1673], ["Si", 0.5, 0.8333, 0.1673], ["Si", 0.5, 0.3333, 0.1673], ["Si", 0.6667, 0.6667, 0.1673], ["Si", 0.8333, 0.0, 0.1673], ["Si", 0.6667, 0.1667, 0.1673], ["Si", 0.8333, 0.5, 0.1673], ["Si", 0.0, 0.8333, 0.1673], ["Si", 0.0, 0.3333, 0.1673], ["C", 1.0, 0.5, 0.1811], ["C", 0.1667, 0.8333, 0.1811], ["C", 0.0, 0.0, 0.1811], ["C", 0.1667, 0.3333, 0.1811], ["C", 0.3333, 0.6667, 0.1811], ["C", 0.3333, 0.1667, 0.1811], ["C", 0.5, 0.5, 0.1811], ["C", 0.6667, 0.8333, 0.1811], ["C", 0.5, 1.0, 0.1811], ["C", 0.6667, 0.3333, 0.1811], ["C", 0.8333, 0.6667, 0.1811], ["C", 0.8333, 0.1667, 0.1811], ["Si", 1.0, 0.5, 0.2231], ["Si", 0.1667, 0.8333, 0.2231], ["Si", 0.0, 0.0, 0.2231], ["Si", 0.1667, 0.3333, 0.2231], ["Si", 0.3333, 0.6667, 0.2231], ["Si", 0.3333, 0.1667, 0.2231], ["Si", 0.5, 0.5, 0.2231], ["Si", 0.6667, 0.8333, 0.2231], ["Si", 0.5, 1.0, 0.2231], ["Si", 0.6667, 0.3333, 0.2231], ["Si", 0.8333, 0.6667, 0.2231], ["Si", 0.8333, 0.1667, 0.2231], ["C", 0.1667, 0.6667, 0.237], ["C", 0.3333, 0.0, 0.237], ["C", 0.1667, 0.1667, 0.237], ["C", 0.3333, 0.5, 0.237], ["C", 0.5, 0.8333, 0.237], ["C", 0.5, 0.3333, 0.237], ["C", 0.6667, 0.6667, 0.237], ["C", 0.8333, 0.0, 0.237], ["C", 0.6667, 0.1667, 0.237], ["C", 0.8333, 0.5, 0.237], ["C", 0.0, 0.8333, 0.237], ["C", 0.0, 0.3333, 0.237], ["H", 0.1667, 0.6667, 0.2607], ["H", 0.3333, 0.0, 0.2607], ["H", 0.1667, 0.1667, 0.2607], ["H", 0.3333, 0.5, 0.2607], ["H", 0.5, 0.8333, 0.2607], ["H", 0.5, 0.3333, 0.2607], ["H", 0.6667, 0.6667, 0.2607], ["H", 0.8333, 0.0, 0.2607], ["H", 0.6667, 0.1667, 0.2607], ["H", 0.8333, 0.5, 0.2607], ["H", 0.0, 0.8333, 0.2607], ["H", 0.0, 0.3333, 0.2607], ["Al", 0.3629, 0.8597, 0.9423], ["Al", 0.3103, 0.5246, 0.7603], ["O", 0.4834, 0.7799, 0.845], ["O", 0.1607, 0.8328, 0.6431], ["Al", 0.3688, 0.2051, 0.8376], ["Al", 0.4966, 0.3815, 0.7316], ["O", 0.0496, 0.3388, 0.8427], ["O", 0.4195, 0.4935, 0.7356], ["O", 0.4721, 0.0317, 0.917], ["Al", 0.0013, 0.3439, 0.7266], ["O", 0.5492, 0.3491, 0.8348], ["Al", 0.4972, 0.3412, 0.95], ["O", 0.3653, 0.56, 0.7977], ["O", 0.8023, 0.1607, 0.9652], ["O", 0.83, 0.5418, 0.91], ["O", 0.9124, 0.1478, 0.7388], ["O", 0.8042, 0.6183, 0.8554], ["O", 0.3524, 0.6934, 0.9634], ["Al", 0.7451, 0.2833, 0.671], ["O", 0.4434, 0.3529, 0.9149], ["Al", 0.8574, 0.7044, 0.892], ["O", 0.2925, 0.1341, 0.8031], ["O", 0.3051, 0.3177, 0.848], ["O", 0.8887, 0.4052, 0.7447], ["O", 0.2542, 0.1103, 0.6917], ["O", 0.1325, 0.3635, 0.7575], ["O", 0.7468, 0.7678, 0.8161], ["O", 0.4989, 0.9852, 0.6418], ["O", 0.9983, 0.991, 0.6434], ["Al", 0.872, 0.2453, 0.834], ["O", 0.1626, 0.3167, 0.6428], ["O", 0.0406, 0.8469, 0.8908], ["O", 0.0129, 0.4828, 0.645], ["O", 0.1177, 0.0605, 0.7534], ["O", 0.3013, 0.5227, 0.8788], ["Al", 0.1761, 0.3379, 0.8664], ["O", 0.6625, 0.3527, 0.964], ["O", 0.9861, 0.0634, 0.7985], ["O", 0.2091, 0.8539, 0.9607], ["O", 0.72, 0.9971, 0.9174], ["Al", 0.6531, 0.1013, 0.9367], ["O", 0.4064, 0.1986, 0.7465], ["La", 0.7735, 0.7679, 0.7395], ["Al", 0.8328, 0.5064, 0.9482], ["O", 0.3994, 0.8245, 0.6961], ["O", 0.6765, 0.6589, 0.6898], ["Al", 0.869, 0.0758, 0.702], ["O", 0.0432, 0.1881, 0.6859], ["O", 0.6851, 0.9697, 0.6957], ["La", 0.1317, 0.694, 0.6806], ["O", 0.1167, 0.2147, 0.8967], ["La", 0.4176, 0.5874, 0.6821], ["Al", 0.6504, 0.0794, 0.7834], ["Al", 0.7994, 0.9518, 0.8116], ["O", 0.8326, 0.205, 0.6436], ["O", 0.5139, 0.0653, 0.8088], ["Al", 0.881, 0.7172, 0.8154], ["O", 0.5072, 0.0203, 0.7551], ["O", 0.5177, 0.5048, 0.6429], ["O", 0.9616, 0.9965, 0.9584], ["O", 0.8326, 0.6536, 0.9643], ["Al", 0.4334, 0.1994, 0.6741], ["O", 0.1874, 0.3523, 0.9633], ["O", 0.354, 0.1787, 0.9641], ["Al", 0.1082, 0.9813, 0.7938], ["O", 0.7425, 0.7539, 0.9101], ["O", 0.3389, 0.7013, 0.7516], ["Al", 0.6639, 0.5077, 0.667], ["La", 0.3174, 0.7519, 0.807], ["O", 0.3072, 0.0512, 0.8628], ["O", 0.1341, 0.4695, 0.698], ["O", 0.7975, 0.34, 0.856], ["O", 0.7687, 0.2702, 0.9167], ["O", 0.8252, 0.5269, 0.8052], ["Al", 0.0426, 0.1686, 0.7648], ["Al", 0.8609, 0.4113, 0.892], ["O", 0.649, 0.3375, 0.6432], ["Al", 0.0853, 0.7581, 0.7581], ["Al", 0.2423, 0.0601, 0.7285], ["Al", 0.8215, 0.4995, 0.7245], ["O", 0.5164, 0.9933, 0.9661], ["O", 0.5634, 0.1499, 0.6858], ["Al", 0.0273, 0.3353, 0.6667], ["O", 0.9636, 0.6789, 0.7265], ["O", 0.3224, 0.1754, 0.642], ["Al", 0.7879, 0.896, 0.9365], ["O", 0.6764, 0.4956, 0.7431], ["O", 0.8216, 0.6697, 0.6447], ["La", 0.5502, 0.9799, 0.8707], ["O", 0.892, 0.9129, 0.6998], ["O", 0.6565, 0.8102, 0.9642], ["O", 0.0788, 0.6132, 0.7807], ["O", 0.6783, 0.8305, 0.6435], ["Al", 0.2151, 0.6286, 0.8843], ["O", 0.2315, 0.9032, 0.7814], ["O", 0.2001, 0.739, 0.8565], ["Al", 0.1488, 0.8729, 0.8595], ["Al", 0.3889, 0.8646, 0.7337], ["La", 0.4595, 0.6065, 0.9265], ["Al", 0.1463, 0.1396, 0.663], ["Al", 0.7316, 0.4426, 0.8381], ["O", 0.6972, 0.9468, 0.781], ["Al", 0.8051, 0.8146, 0.6664], ["O", 0.5017, 0.3708, 0.6915], ["O", 0.0502, 0.8669, 0.8281], ["O", 0.228, 0.8831, 0.7278], ["La", 0.496, 0.5672, 0.8378], ["La", 0.2433, 0.1043, 0.9131], ["O", 0.8737, 0.2713, 0.6947], ["Al", 0.5455, 0.9739, 0.6778], ["O", 0.973, 0.4843, 0.9632], ["O", 0.7873, 0.4597, 0.687], ["O", 0.9549, 0.7966, 0.7772], ["O", 0.8185, 0.2638, 0.7966], ["Al", 0.9109, 0.4511, 0.7829], ["O", 0.3439, 0.7526, 0.9098], ["O", 0.7733, 0.0574, 0.8394], ["O", 0.3245, 0.6561, 0.6442], ["Al", 0.3993, 0.0804, 0.7803], ["O", 0.505, 0.4943, 0.9665], ["O", 0.0466, 0.4845, 0.8973], ["La", 0.0011, 0.281, 0.932]]}, "definitions": "The barrier for holes is the channel's valence edge less the insulator's, and that for electrons is the insulator's conduction edge less the channel's. By our own rule, the glass's valence edge passes over one filled level for every 20 anions, which in oxides usually puts it 0.2 to 0.7 eV under the highest, and with nitrogen can put it further. Its conduction edge passes over up to as many empty levels that are spread over fewer than ten atoms.", "run_times": ["r²SCAN and HSE06 on the channel's crystal (8 atoms): 8 s on 16 vCPUs (Intel Xeon).", "melt, quench and vibrations of the glass with PET-MAD, 6 runs (115 atoms): 1,783 to 2,730 s each on 4 vCPUs (AMD EPYC).", "r²SCAN relaxation of the glass in the DFT code, 6 runs (115 atoms): 101 to 402 s each on 16 vCPUs (AMD EPYC, Intel Xeon).", "levels of the glass in the DFT code, once with HSE06 and twice with dielectric-dependent PBE0, 6 runs (115 atoms): 206 to 384 s each on 16 vCPUs (AMD EPYC, Intel Xeon).", "melt and quench of the insulator on the channel with PET-MAD, 10 runs (290 atoms): 1,241 to 2,202 s each on 16 vCPUs (AMD EPYC).", "r²SCAN relaxation of the stack in the DFT code, 10 runs (386 atoms): 205 to 325 s each on 16 vCPUs (AMD EPYC, Intel Xeon)."]}